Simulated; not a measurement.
{"formula": "CsRb2BAs2", "space_group": "C2/c", "property": "spin–orbit splittings at the band edges", "method": {"name": "r²SCAN with spin–orbit coupling", "program": "dft", "known_error": "In our tests on 11 semiconductors with no atom heavier than tellurium, r²SCAN's split-off energies were typically 5% under the measured ones (in Carrier and Wei, arXiv:cond-mat/0403409), while its gaps are usually too narrow, and its spin splittings have had only one test against measurement (Sakano et al., arXiv:1205.3005)."}, "notes": ["The bands, and so the gap, were made self-consistent with spin–orbit coupling, with no atom moved.", "The crystal has an inversion, which with time reversal keeps every level twofold, so no band's spins are split.", "Coordinates of k are in the reciprocal axes of the conventional cell.", "The remaining notes are on the crystal's structure and ground state.", "The gap in r²SCAN+rVV10 is typically 20 to 30% too narrow, by our tests."], "structure": {"cell": {"a": 9.987, "b": 9.265, "c": 9.821, "beta": 110.89}, "sites": [["Cs", "4e", 0, 0.1579, 0.25], ["Rb", "8f", 0.2094, 0.4477, 0.9832], ["B", "4e", 0, 0.7771, 0.25], ["As", "8f", 0.1234, 0.225, 0.6452]], "relaxed_in": "r²SCAN+rVV10", "starting_structure": "a calculated one, made by putting other elements into a structure from the Materials Project or the Crystallography Open Database and relaxing it with the learned potential PET-OMat"}, "values": {"r²SCAN_gap_without_the_coupling_eV": 1.92, "r²SCAN_gap_with_the_coupling_eV": 1.89, "valence_top_at": "zone-boundary point k = (1, 0, 0)", "conduction_bottom_at": "Γ", "valence_spin_splitting_meV": 0, "valence_spin_splitting_coefficient_α_eV_Å": 0, "conduction_spin_splitting_meV": 0, "conduction_spin_splitting_coefficient_α_eV_Å": 0}, "ground_state": {"method": "r²SCAN+rVV10", "program": "dft", "energy_above_hull_meV_per_atom": 1, "magnetic_order": "none"}, "notes_on_the_results": {"notes": ["Without the coupling, neither edge is a threefold level that lies clear of the other bands, so no split-off energy is given."]}, "run_times": {"this_property": ["r²SCAN single point, 2 runs (12 atoms): 8 s (30 k-points) and 18 s (96 k-points) on 4 vCPUs (AMD EPYC).", "r²SCAN single point with band energies (12 atoms, 30 k-points, bands at 78 k-points): 25 s on 16 vCPUs (Intel Xeon).", "r²SCAN single point with band energies, 2 runs (12 atoms, 30 k-points): 13 s (bands at 30 k-points) and 14 s (bands at 18 k-points) on 4 vCPUs (AMD EPYC).", "r²SCAN+SOC single point with band energies (12 atoms, 30 k-points, with a search for the band edges over many further k-points): 18 s on 16 vCPUs (AMD EPYC).", "Together these used 15 vCPU-minutes."]}}